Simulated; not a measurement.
{"formula": "KYb(NH2)4", "space_group": "C2/c", "property": "electric field gradients and quadrupole couplings", "method": {"name": "r²SCAN", "program": "dft", "known_error": "In our tests on 74 crystals, none a known magnet or with a U, 83 quadrupole couplings lay typically 10% from the measured ones, but small ones can be far off, and in four salts with nearly degenerate d orbitals Fe's Mössbauer splittings were mostly 1.6 to 3 times too large."}, "notes": ["The gradients are for atoms at rest. Vzz is the tensor's principal value of largest size. A coupling is the size of eQVzz/h, for the isotope's tabulated quadrupole moment Q (Stone, IAEA, INDC(NDS)-0833, 2021). A site's number counts its element's sites in the structure's order.", "Spin–orbit coupling is left out, which can move the gradients at and beside Yb. In our tests it moved some heavy elements' by next to nothing, and Bi's in Bi₂Se₃ by over half.", "The gradients are those of the magnetic state, whose order, uneven filling of the orbitals or slight distortion can give a site a gradient or an asymmetry that the structure's symmetry forbids. Where it makes a site's atoms differ, the largest is given. An NQR line leaves out the hyperfine field of that order, which would split it.", "Our tests had no ²H, and no ¹⁴N in a molecule. Where water or a CH₃, NH₃ or NH₄ group turns, a measured coupling is an average, and can be far smaller.", "The remaining notes are on the crystal's structure and ground state.", "r²SCAN binds trivalent Yb too weakly, by about 0.6 eV for each Yb atom beyond its usual error, and divalent YbCl₂ by 0.4, in our tests against measurement. It also puts Yb's filled 4f levels too high, which narrows the gap of a compound of divalent Yb or closes it.", "Beside the open 4f shell of trivalent Ce, Eu or Yb, the gap in r²SCAN usually opens at the 4f levels, and was 4 to 8 times too narrow in our tests on five oxides.", "With spin–orbit coupling a gap in r²SCAN is usually too narrow, so it needn't be nearer the real one than the gap without.", "r²SCAN can choose the wrong magnetic order, or give one to a crystal that really has none."], "caution": "Some of these results are doubtful; see the notes after them.", "structure": {"cell": {"a": 7.194, "b": 16.335, "c": 5.903, "beta": 120.28}, "sites": [["K", "4e", 0, 0.1941, 0.25], ["Yb", "4e", 0, 0.4358, 0.25], ["N", "8f", 0.2137, 0.4562, 0.708], ["N", "8f", 0.2101, 0.3368, 0.2071], ["H", "8f", 0.1435, 0.3094, 0.0272], ["H", "8f", 0.1339, 0.0212, 0.2079], ["H", "8f", 0.1444, 0.1441, 0.7628], ["H", "8f", 0.2151, 0.4176, 0.8449]], "relaxed_in": "r²SCAN", "starting_structure": "a guess, made by putting other elements into another crystal's structure, and relaxing or resizing it with learned potentials"}, "values": {"sites": {"K": {"Vzz_1e21_V_per_m2": 2.24, "asymmetry": 0.64, "isotope": "39K", "quadrupole_coupling_size_MHz": 3.26, "highest_NQR_line_MHz": 1.74}, "Yb": {"Vzz_1e21_V_per_m2": null}, "N1": {"Vzz_1e21_V_per_m2": -6.56, "asymmetry": 0.89, "Vzz_axis": "at 87° to the line to its nearest atom, an H", "isotope": "14N", "quadrupole_coupling_size_MHz": 3.24, "highest_NQR_line_MHz": 3.15}, "N2": {"Vzz_1e21_V_per_m2": -7.27, "asymmetry": 0.82, "Vzz_axis": "at 89° to the line to its nearest atom, an H", "isotope": "14N", "quadrupole_coupling_size_MHz": 3.59, "highest_NQR_line_MHz": 3.44}, "H1": {"Vzz_1e21_V_per_m2": 3.77, "asymmetry": 0.12, "isotope": "2H", "quadrupole_coupling_size_MHz": 0.261, "highest_NQR_line_MHz": 0.204}, "H2": {"Vzz_1e21_V_per_m2": 3.86, "asymmetry": 0.1, "isotope": "2H", "quadrupole_coupling_size_MHz": 0.267, "highest_NQR_line_MHz": 0.206}, "H3": {"Vzz_1e21_V_per_m2": 3.9, "asymmetry": 0.12, "isotope": "2H", "quadrupole_coupling_size_MHz": 0.269, "highest_NQR_line_MHz": 0.21}, "H4": {"Vzz_1e21_V_per_m2": 3.64, "asymmetry": 0.1, "isotope": "2H", "quadrupole_coupling_size_MHz": 0.251, "highest_NQR_line_MHz": 0.195}}}, "ground_state": {"method": "r²SCAN", "program": "dft", "energy_above_hull_meV_per_atom": 0, "magnetic_order": "ferromagnetic", "kind_of_order_is_decided_in_this_method": false}, "notes_on_the_results": {"notes": ["In 10²¹ V/m², Vzz comes out as −8.45 (asymmetry 0.05) at Yb. That isn't given as a value, since the f shell may be partly filled, and this calculation can't be relied on for which of its orbitals are filled.", "By Löwdin's projections, N1's p orbital along the axis of Vzz holds 1.72 electrons, and the two across it 1.37 each on average; N2's p orbital along the axis of Vzz holds 1.76 electrons, and the two across it 1.37 each on average. These counts move charge from anions to cations, so they compare only between sites with like neighbours, and to about 0.03 electron. In our tests such counts followed large changes of a gradient, but not always those of about 10%.", "Where the asymmetry is near 1, Vzz's sign and axis say little.", "The remaining notes are on the crystal's structure and ground state.", "The magnetic order is undecided, since the lowest states are too close to rank with confidence."]}, "run_times": {"this_property": ["r²SCAN single point with electric field gradients (28 atoms, 160 k-points, spin-polarised): 63 s on 16 vCPUs (Intel Xeon).", "r²SCAN single point (28 atoms, 160 k-points, spin-polarised): 59 s on 16 vCPUs (AMD EPYC).", "Together these used 33 vCPU-minutes."]}}